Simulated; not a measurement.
{"series": "recombinative desorption, as the crystal changes (reaction: H* + H* → H₂(g); face: (001)-2×1; cover of the other sites: none; strain: that of growth on Si; at the two atoms of one dimer (Si–H and Ge–H))", "what_changes": "the crystal", "about": "These values are gathered from the members' own records, and the series may have further members that aren't given here. A pair of members is compared in the methods that have both. The methods disagree on it if two put it in opposite orders, each by more than any stated margin, and it's otherwise too close to tell if one is within that margin. Signs are counted likewise. A percentage is null where the mean size is within the margin. Agreement between methods doesn't show that they're right.", "quantities": [{"quantity": "the barrier from the lowest earlier minimum on the surface to the saddle, in eV", "methods_and_checks": ["Plane-wave PAW DFT on slabs in the DFT code, with no zero-point terms. A learned potential proposed the structures, r²SCAN+rVV10 converged them, and any other method is a single point on those. This sort of step missed our check against measurements. Against 6 measured barriers to the desorption of H₂ from Si, Ge and diamond, and of HCl and HBr from Ge, with zero-point terms added and the lowest of our mechanisms for each, r²SCAN+rVV10 was off by 0.33 eV on average (15% of their mean size), and too high in 4. On the same structures the error was 0.34 eV (15%) in HSE06-D3(BJ), 0.43 eV (19%) in rev-vdW-DF2, 0.49 eV (21%) in RPBE. Of 8 differences over 0.3 eV between those cases, r²SCAN+rVV10 had the right sign in 8, and was off by 0.63 eV (39%) on average. Most of the references rest on desorption peaks with an assumed prefactor, and are uncertain by about 15%. The largest misses, on diamond, are each for one mechanism. RPBE has no dispersion term, so can put a state that dispersion binds, as it does a large adsorbed molecule, far too high. The methods' agreement is therefore also counted without it."], "members": [{"member": "Si", "note": "Its own record lists a doubt.", "r²SCAN+rVV10": 2.04, "HSE06-D3(BJ)": 2.03, "rev-vdW-DF2": 1.83, "RPBE": 1.83}, {"member": "Si₀.₅Ge₀.₅", "note": "Its own record lists a doubt.", "r²SCAN+rVV10": 1.98, "HSE06-D3(BJ)": 1.95, "rev-vdW-DF2": 1.72, "RPBE": 1.74}, {"member": "Si₀.₇₅Ge₀.₂₅", "note": "Its own record lists a doubt.", "r²SCAN+rVV10": 2.02, "HSE06-D3(BJ)": 2.01, "rev-vdW-DF2": 1.8, "RPBE": 1.81}], "agreement": {"margin": 0.03, "all methods but RPBE": {"on_each_member's_sign": {"agree": 3, "disagree": 0}, "on_each_pair's_order": {"agree": 2, "disagree": 0, "too_close_to_tell": 1}}, "all methods": {"on_each_member's_sign": {"agree": 3, "disagree": 0}, "on_each_pair's_order": {"agree": 2, "disagree": 0, "too_close_to_tell": 1}}, "HSE06-D3(BJ) against r²SCAN+rVV10": {"on_each_member's_sign": {"agree": 3, "disagree": 0}, "on_each_pair's_order": {"agree": 2, "disagree": 0, "too_close_to_tell": 1}, "mean_difference": -0.0167, "mean_absolute_difference_as_percent_of_the_mean_size": 0.8, "mean_absolute_difference_in_changes_between_members_as_percent_of_their_mean_size": 33.3}, "rev-vdW-DF2 against r²SCAN+rVV10": {"on_each_member's_sign": {"agree": 3, "disagree": 0}, "on_each_pair's_order": {"agree": 2, "disagree": 0, "too_close_to_tell": 1}, "mean_difference": -0.23, "mean_absolute_difference_as_percent_of_the_mean_size": 11.4, "mean_absolute_difference_in_changes_between_members_as_percent_of_their_mean_size": 83.3}, "RPBE against r²SCAN+rVV10": {"on_each_member's_sign": {"agree": 3, "disagree": 0}, "on_each_pair's_order": {"agree": 2, "disagree": 0, "too_close_to_tell": 1}, "mean_difference": -0.22, "mean_absolute_difference_as_percent_of_the_mean_size": 10.9, "mean_absolute_difference_in_changes_between_members_as_percent_of_their_mean_size": 50.0}}}, {"quantity": "the largest rise on the whole way from the reactants to the products, any desorption included, in eV", "methods_and_checks": ["Plane-wave PAW DFT on slabs in the DFT code, with no zero-point terms. A learned potential proposed the structures, r²SCAN+rVV10 converged them, and any other method is a single point on those. This sort of step missed our check against measurements. Against 6 measured barriers to the desorption of H₂ from Si, Ge and diamond, and of HCl and HBr from Ge, with zero-point terms added and the lowest of our mechanisms for each, r²SCAN+rVV10 was off by 0.33 eV on average (15% of their mean size), and too high in 4. On the same structures the error was 0.34 eV (15%) in HSE06-D3(BJ), 0.43 eV (19%) in rev-vdW-DF2, 0.49 eV (21%) in RPBE. Of 8 differences over 0.3 eV between those cases, r²SCAN+rVV10 had the right sign in 8, and was off by 0.63 eV (39%) on average. Most of the references rest on desorption peaks with an assumed prefactor, and are uncertain by about 15%. The largest misses, on diamond, are each for one mechanism. RPBE has no dispersion term, so can put a state that dispersion binds, as it does a large adsorbed molecule, far too high. The methods' agreement is therefore also counted without it."], "members": [{"member": "Si", "note": "Its own record lists a doubt.", "r²SCAN+rVV10": 2.04, "HSE06-D3(BJ)": 2.03, "rev-vdW-DF2": 1.83, "RPBE": 1.83}, {"member": "Si₀.₅Ge₀.₅", "note": "Its own record lists a doubt.", "r²SCAN+rVV10": 1.98, "HSE06-D3(BJ)": 1.95, "rev-vdW-DF2": 1.72, "RPBE": 1.74}, {"member": "Si₀.₇₅Ge₀.₂₅", "note": "Its own record lists a doubt.", "r²SCAN+rVV10": 2.02, "HSE06-D3(BJ)": 2.01, "rev-vdW-DF2": 1.8, "RPBE": 1.81}], "agreement": {"margin": 0.03, "all methods but RPBE": {"on_each_member's_sign": {"agree": 3, "disagree": 0}, "on_each_pair's_order": {"agree": 2, "disagree": 0, "too_close_to_tell": 1}}, "all methods": {"on_each_member's_sign": {"agree": 3, "disagree": 0}, "on_each_pair's_order": {"agree": 2, "disagree": 0, "too_close_to_tell": 1}}, "HSE06-D3(BJ) against r²SCAN+rVV10": {"on_each_member's_sign": {"agree": 3, "disagree": 0}, "on_each_pair's_order": {"agree": 2, "disagree": 0, "too_close_to_tell": 1}, "mean_difference": -0.0167, "mean_absolute_difference_as_percent_of_the_mean_size": 0.8, "mean_absolute_difference_in_changes_between_members_as_percent_of_their_mean_size": 33.3}, "rev-vdW-DF2 against r²SCAN+rVV10": {"on_each_member's_sign": {"agree": 3, "disagree": 0}, "on_each_pair's_order": {"agree": 2, "disagree": 0, "too_close_to_tell": 1}, "mean_difference": -0.23, "mean_absolute_difference_as_percent_of_the_mean_size": 11.4, "mean_absolute_difference_in_changes_between_members_as_percent_of_their_mean_size": 83.3}, "RPBE against r²SCAN+rVV10": {"on_each_member's_sign": {"agree": 3, "disagree": 0}, "on_each_pair's_order": {"agree": 2, "disagree": 0, "too_close_to_tell": 1}, "mean_difference": -0.22, "mean_absolute_difference_as_percent_of_the_mean_size": 10.9, "mean_absolute_difference_in_changes_between_members_as_percent_of_their_mean_size": 50.0}}}, {"quantity": "the reaction energy, in eV", "methods_and_checks": ["Plane-wave PAW DFT on slabs in the DFT code, with no zero-point terms. A learned potential proposed the structures, r²SCAN+rVV10 converged them, and any other method is a single point on those. This sort of step missed our check against measurements. Against 6 measured barriers to the desorption of H₂ from Si, Ge and diamond, and of HCl and HBr from Ge, with zero-point terms added and the lowest of our mechanisms for each, r²SCAN+rVV10 was off by 0.33 eV on average (15% of their mean size), and too high in 4. On the same structures the error was 0.34 eV (15%) in HSE06-D3(BJ), 0.43 eV (19%) in rev-vdW-DF2, 0.49 eV (21%) in RPBE. Of 8 differences over 0.3 eV between those cases, r²SCAN+rVV10 had the right sign in 8, and was off by 0.63 eV (39%) on average. Most of the references rest on desorption peaks with an assumed prefactor, and are uncertain by about 15%. The largest misses, on diamond, are each for one mechanism. RPBE has no dispersion term, so can put a state that dispersion binds, as it does a large adsorbed molecule, far too high. The methods' agreement is therefore also counted without it."], "members": [{"member": "Si", "note": "Its own record lists a doubt.", "r²SCAN+rVV10": 1.66, "HSE06-D3(BJ)": 1.62, "rev-vdW-DF2": 1.33, "RPBE": 1.17}, {"member": "Si₀.₅Ge₀.₅", "note": "Its own record lists a doubt.", "r²SCAN+rVV10": 1.56, "HSE06-D3(BJ)": 1.52, "rev-vdW-DF2": 1.18, "RPBE": 1.04}, {"member": "Si₀.₇₅Ge₀.₂₅", "note": "Its own record lists a doubt.", "r²SCAN+rVV10": 1.59, "HSE06-D3(BJ)": 1.55, "rev-vdW-DF2": 1.25, "RPBE": 1.1}], "agreement": {"margin": 0.03, "all methods but RPBE": {"on_each_member's_sign": {"agree": 3, "disagree": 0}, "on_each_pair's_order": {"agree": 2, "disagree": 0, "too_close_to_tell": 1}}, "all methods": {"on_each_member's_sign": {"agree": 3, "disagree": 0}, "on_each_pair's_order": {"agree": 2, "disagree": 0, "too_close_to_tell": 1}}, "HSE06-D3(BJ) against r²SCAN+rVV10": {"on_each_member's_sign": {"agree": 3, "disagree": 0}, "on_each_pair's_order": {"agree": 2, "disagree": 0, "too_close_to_tell": 1}, "mean_difference": -0.04, "mean_absolute_difference_as_percent_of_the_mean_size": 2.5, "mean_absolute_difference_in_changes_between_members_as_percent_of_their_mean_size": 0.0}, "rev-vdW-DF2 against r²SCAN+rVV10": {"on_each_member's_sign": {"agree": 3, "disagree": 0}, "on_each_pair's_order": {"agree": 2, "disagree": 0, "too_close_to_tell": 1}, "mean_difference": -0.35, "mean_absolute_difference_as_percent_of_the_mean_size": 21.8, "mean_absolute_difference_in_changes_between_members_as_percent_of_their_mean_size": 50.0}, "RPBE against r²SCAN+rVV10": {"on_each_member's_sign": {"agree": 3, "disagree": 0}, "on_each_pair's_order": {"agree": 2, "disagree": 0, "too_close_to_tell": 1}, "mean_difference": -0.5, "mean_absolute_difference_as_percent_of_the_mean_size": 31.2, "mean_absolute_difference_in_changes_between_members_as_percent_of_their_mean_size": 30.0}}}]}